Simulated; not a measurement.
{"formula": "Ag", "space_group": "R-3m", "property": "relaxed structure and formation energy", "method": {"name": "r²SCAN", "program": "dft", "known_error": "On elements in our tests, it missed measured volumes by 1.5% on average. Its competing phases and elements may have used one too. Put on one zero, their energies agreed within 0.13 meV per atom in nine of ten, but about one magnetic run in fifty ended in another state."}, "notes": ["A learned potential took the relaxation's first steps, and DFT finished it. No distortion of lower symmetry was looked for, except any that an order of spins or orbitals brings, so the crystal may be unstable against one.", "The hull is built from a list of measured and predicted phases of these elements, in the same method. Most of those were relaxed by a learned potential and then loosely by DFT, which in a few left the potential's cell as it was.", "In our tests the cohesive energies of 22 transition metals missed by 0.4 eV per atom on average, and a compound carries its elements' errors in proportion.", "The states at the Fermi level are averaged over about 0.1 eV.", "A label such as Ag1 counts that element's sites, in the structure's order.", "The formation energy is relative to fcc Ag."], "values": {"formation_energy_eV_per_atom": 0.0, "energy_above_hull_meV_per_atom": 0, "cohesive_energy_eV_per_atom": 2.87, "band_gap_eV": 0.0, "states_at_fermi_level_per_eV_per_atom": 0.27, "unenhanced_sommerfeld_coefficient_mJ_per_K2_per_mol_of_atoms": 0.64, "density_g_per_cm3": 10.35, "volume_Å3_per_atom": 17.3, "magnetic_order": "none", "dimensions_of_bonding": 3, "is_polar": false, "nearest_neighbours_Å": {"Ag–Ag": 2.9}, "neighbours": {"Ag1": "12 Ag (6 at 2.90 and 6 at 2.91 Å) [cuboctahedron]", "Ag2": "12 Ag (6 at 2.90 and 6 at 2.91 Å) [anticuboctahedron]"}}, "measured": ["Measured on Ag (Fm-3m): Sommerfeld coefficient 0.669 mJ/(K²·mol of atoms) (low-temperature linear term, rough value).", "Measured on Ag (Fm-3m): Sommerfeld coefficient 0.646 mJ/(K²·mol of atoms) (low-temperature specific heat).", "Measured on Ag (Fm-3m): band gap 0 eV (a metal, no gap).", "Measured on Ag (phase not stated): band gap 0 eV (a metal, no gap).", "Measured on Ag (fcc, Fm-3m): cohesive energy 284.6 kJ/mol.", "Measured on Ag (Fm-3m): cohesive energy 2.95 eV per atom (0 K).", "Measured on Ag (Fm-3m): density 10.5 g/cm³ (bulk).", "Measured on Ag (phase not stated): density 10.5 g/cm³ (293 K, cubic).", "Measured on Ag (Fm-3m): density 10470 kg/m³ (298 K).", "Measured on Ag (Fm-3m): volume 16.87 Å³/atom (diffraction).", "Measured on Ag (Fm-3m): volume 17.06 Å³/atom (diffraction)."], "structure": {"cell": {"a": 2.897, "c": 21.42}, "sites": [["Ag", "3a", 0, 0, 0], ["Ag", "6c", 0, 0, 0.2223]], "relaxed_in": "r²SCAN", "before_relaxation": {"source": "a calculated one from the Open Quantum Materials Database", "space_group": "R-3m", "cell": {"a": 2.914, "c": 21.386}, "sites": [["Ag", "3a", 0, 0, 0], ["Ag", "6c", 0, 0, 0.2223]]}}, "notes_on_the_results": {"notes": ["Another structure of this formula, a measured one (COD 9013045) in space group Fm-3m, is level with the crystal, and has nearly the same volume.", "No lower state came from starting with parallel spins."]}, "run_times": {"relaxation_and_ground_state": ["The learned potential PET-MAD, first guess at the structure, which DFT may not use (3 atoms): 12 s on 4 vCPUs (AMD EPYC).", "r²SCAN single point, 3 runs (3 atoms): from 5 s (722 k-points, light settings) to 7 s (722 k-points, spin-polarised, light settings) on 4 vCPUs (AMD EPYC), summing to 18 s.", "r²SCAN relaxation (3 atoms, 784 k-points, 5 steps): 8 s on 4 vCPUs (AMD EPYC).", "r²SCAN relaxation (3 atoms, 5,488 k-points, 7 steps): 12 s on 16 vCPUs (AMD EPYC).", "r²SCAN single point with band energies (3 atoms, 1,024 k-points, bands at 507 k-points): 11 s on 4 vCPUs (AMD EPYC).", "Together these used 6.5 vCPU-minutes."]}}